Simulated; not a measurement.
{"series": "on several surfaces: a surface X displaces CO from Ru(dmbd)(CO)₃", "what_changes": "the surface", "about": "These values are gathered from the members' own records, and the series may have further members that aren't given here. A pair of members is compared in the methods that have both. The methods disagree on it if two put it in opposite orders, each by more than any stated margin, and it's otherwise too close to tell if one is within that margin. Signs are counted likewise. A percentage is null where the mean size is within the margin. Agreement between methods doesn't show that they're right.", "quantities": [{"quantity": "the barrier from the lowest earlier minimum on the surface to the saddle, in eV", "methods_and_checks": ["Plane-wave PAW DFT on slabs in the DFT code, with no zero-point terms. A learned potential proposed the structures, r²SCAN+rVV10 converged them, and any other method is a single point on those. This sort of step hasn't been checked against measurements. Where 17 of our saddles' energies from the gas were set against experiments, mostly for small molecules on silicon and metals, r²SCAN+rVV10 was off by 0.38 eV on average (70% of their mean size), and too low in 16. On the same structures the error was 0.30 eV (55%) in rev-vdW-DF2, 0.28 eV (51%) in RPBE. RPBE has no dispersion term, so can put a state that dispersion binds, as it does a large adsorbed molecule, far too high. The methods' agreement is therefore also counted without it."], "members": [{"member": "hydroxylated monoclinic HfO₂(-111), with 2.3 terminal OH and 2.3 bridging OH per nm²", "note": "Its own record lists a doubt. It counts from the gas bound at another site.", "r²SCAN+rVV10": 1.58, "HSE06-D3(BJ)": 1.73, "rev-vdW-DF2": 1.54, "RPBE": 1.51, "ωB97M-V": 1.66}, {"member": "hydroxylated α-Al₂O₃(0001), with 15.3 bridging OH per nm²", "r²SCAN+rVV10": 1.87, "HSE06-D3(BJ)": 1.85, "rev-vdW-DF2": 1.83, "RPBE": 1.81, "ωB97M-V": 1.7}, {"member": "β-Si₃N₄(0001) with 6.0 NH₂ and 6.0 NH per nm²", "r²SCAN+rVV10": 1.59, "HSE06-D3(BJ)": 1.66, "rev-vdW-DF2": 1.58, "RPBE": 1.99, "ωB97M-V": 1.73}], "agreement": {"margin": 0.03, "all methods but RPBE": {"on_each_member's_sign": {"agree": 3, "disagree": 0}, "on_each_pair's_order": {"agree": 1, "disagree": 1, "too_close_to_tell": 1}}, "all methods": {"on_each_member's_sign": {"agree": 3, "disagree": 0}, "on_each_pair's_order": {"agree": 1, "disagree": 2}}, "HSE06-D3(BJ) against r²SCAN+rVV10": {"on_each_member's_sign": {"agree": 3, "disagree": 0}, "on_each_pair's_order": {"agree": 2, "disagree": 0, "too_close_to_tell": 1}, "mean_difference": 0.0667, "mean_absolute_difference_as_percent_of_the_mean_size": 4.8, "mean_absolute_difference_in_changes_between_members_as_percent_of_their_mean_size": 58.6}, "rev-vdW-DF2 against r²SCAN+rVV10": {"on_each_member's_sign": {"agree": 3, "disagree": 0}, "on_each_pair's_order": {"agree": 2, "disagree": 0, "too_close_to_tell": 1}, "mean_difference": -0.03, "mean_absolute_difference_as_percent_of_the_mean_size": 1.8, "mean_absolute_difference_in_changes_between_members_as_percent_of_their_mean_size": 10.3}, "ωB97M-V against r²SCAN+rVV10": {"on_each_member's_sign": {"agree": 3, "disagree": 0}, "on_each_pair's_order": {"agree": 1, "disagree": 0, "too_close_to_tell": 2}, "mean_difference": 0.0167, "mean_absolute_difference_as_percent_of_the_mean_size": 7.7, "mean_absolute_difference_in_changes_between_members_as_percent_of_their_mean_size": 106.9}, "RPBE against r²SCAN+rVV10": {"on_each_member's_sign": {"agree": 3, "disagree": 0}, "on_each_pair's_order": {"agree": 1, "disagree": 1, "too_close_to_tell": 1}, "mean_difference": 0.09, "mean_absolute_difference_as_percent_of_the_mean_size": 10.5, "mean_absolute_difference_in_changes_between_members_as_percent_of_their_mean_size": 162.1}}}, {"quantity": "the largest rise on the whole way from the reactants to the products, any desorption included, in eV", "methods_and_checks": ["Plane-wave PAW DFT on slabs in the DFT code, with no zero-point terms. A learned potential proposed the structures, r²SCAN+rVV10 converged them, and any other method is a single point on those. This sort of step hasn't been checked against measurements. Where 17 of our saddles' energies from the gas were set against experiments, mostly for small molecules on silicon and metals, r²SCAN+rVV10 was off by 0.38 eV on average (70% of their mean size), and too low in 16. On the same structures the error was 0.30 eV (55%) in rev-vdW-DF2, 0.28 eV (51%) in RPBE. RPBE has no dispersion term, so can put a state that dispersion binds, as it does a large adsorbed molecule, far too high. The methods' agreement is therefore also counted without it."], "members": [{"member": "hydroxylated monoclinic HfO₂(-111), with 2.3 terminal OH and 2.3 bridging OH per nm²", "note": "Its own record lists a doubt. It counts from the gas bound at another site.", "r²SCAN+rVV10": 1.58, "HSE06-D3(BJ)": 1.73, "rev-vdW-DF2": 1.54, "RPBE": 2.07, "ωB97M-V": 1.66}, {"member": "hydroxylated α-Al₂O₃(0001), with 15.3 bridging OH per nm²", "r²SCAN+rVV10": 1.87, "HSE06-D3(BJ)": 1.85, "rev-vdW-DF2": 1.83, "RPBE": 2.09, "ωB97M-V": 1.7}, {"member": "β-Si₃N₄(0001) with 6.0 NH₂ and 6.0 NH per nm²", "r²SCAN+rVV10": 1.59, "HSE06-D3(BJ)": 1.66, "rev-vdW-DF2": 1.58, "RPBE": 2.29, "ωB97M-V": 1.73}], "agreement": {"margin": 0.03, "all methods but RPBE": {"on_each_member's_sign": {"agree": 3, "disagree": 0}, "on_each_pair's_order": {"agree": 1, "disagree": 1, "too_close_to_tell": 1}}, "all methods": {"on_each_member's_sign": {"agree": 3, "disagree": 0}, "on_each_pair's_order": {"agree": 0, "disagree": 2, "too_close_to_tell": 1}}, "HSE06-D3(BJ) against r²SCAN+rVV10": {"on_each_member's_sign": {"agree": 3, "disagree": 0}, "on_each_pair's_order": {"agree": 2, "disagree": 0, "too_close_to_tell": 1}, "mean_difference": 0.0667, "mean_absolute_difference_as_percent_of_the_mean_size": 4.8, "mean_absolute_difference_in_changes_between_members_as_percent_of_their_mean_size": 58.6}, "rev-vdW-DF2 against r²SCAN+rVV10": {"on_each_member's_sign": {"agree": 3, "disagree": 0}, "on_each_pair's_order": {"agree": 2, "disagree": 0, "too_close_to_tell": 1}, "mean_difference": -0.03, "mean_absolute_difference_as_percent_of_the_mean_size": 1.8, "mean_absolute_difference_in_changes_between_members_as_percent_of_their_mean_size": 10.3}, "ωB97M-V against r²SCAN+rVV10": {"on_each_member's_sign": {"agree": 3, "disagree": 0}, "on_each_pair's_order": {"agree": 1, "disagree": 0, "too_close_to_tell": 2}, "mean_difference": 0.0167, "mean_absolute_difference_as_percent_of_the_mean_size": 7.7, "mean_absolute_difference_in_changes_between_members_as_percent_of_their_mean_size": 106.9}, "RPBE against r²SCAN+rVV10": {"on_each_member's_sign": {"agree": 3, "disagree": 0}, "on_each_pair's_order": {"agree": 0, "disagree": 1, "too_close_to_tell": 2}, "mean_difference": 0.47, "mean_absolute_difference_as_percent_of_the_mean_size": 28.0, "mean_absolute_difference_in_changes_between_members_as_percent_of_their_mean_size": 165.5}}}, {"quantity": "the saddle's energy from the gas, in eV", "methods_and_checks": ["Plane-wave PAW DFT on slabs in the DFT code, with no zero-point terms. A learned potential proposed the structures, r²SCAN+rVV10 converged them, and any other method is a single point on those. This sort of step hasn't been checked against measurements. Where 17 of our saddles' energies from the gas were set against experiments, mostly for small molecules on silicon and metals, r²SCAN+rVV10 was off by 0.38 eV on average (70% of their mean size), and too low in 16. On the same structures the error was 0.30 eV (55%) in rev-vdW-DF2, 0.28 eV (51%) in RPBE. RPBE has no dispersion term, so can put a state that dispersion binds, as it does a large adsorbed molecule, far too high. The methods' agreement is therefore also counted without it."], "members": [{"member": "hydroxylated monoclinic HfO₂(-111), with 2.3 terminal OH and 2.3 bridging OH per nm²", "note": "Its own record lists a doubt.", "r²SCAN+rVV10": 0.47, "HSE06-D3(BJ)": 0.63, "rev-vdW-DF2": 0.76, "RPBE": 2.07, "ωB97M-V": 0.55}, {"member": "hydroxylated α-Al₂O₃(0001), with 15.3 bridging OH per nm²", "r²SCAN+rVV10": 1.11, "HSE06-D3(BJ)": 1.0, "rev-vdW-DF2": 1.19, "RPBE": 2.09, "ωB97M-V": 0.89}, {"member": "β-Si₃N₄(0001) with 6.0 NH₂ and 6.0 NH per nm²", "r²SCAN+rVV10": 1.0, "HSE06-D3(BJ)": 1.04, "rev-vdW-DF2": 1.1, "RPBE": 2.29, "ωB97M-V": 1.12}], "agreement": {"margin": 0.03, "all methods but RPBE": {"on_each_member's_sign": {"agree": 3, "disagree": 0}, "on_each_pair's_order": {"agree": 2, "disagree": 1}}, "all methods": {"on_each_member's_sign": {"agree": 3, "disagree": 0}, "on_each_pair's_order": {"agree": 1, "disagree": 1, "too_close_to_tell": 1}}, "HSE06-D3(BJ) against r²SCAN+rVV10": {"on_each_member's_sign": {"agree": 3, "disagree": 0}, "on_each_pair's_order": {"agree": 2, "disagree": 1}, "mean_difference": 0.03, "mean_absolute_difference_as_percent_of_the_mean_size": 12.0, "mean_absolute_difference_in_changes_between_members_as_percent_of_their_mean_size": 42.2}, "rev-vdW-DF2 against r²SCAN+rVV10": {"on_each_member's_sign": {"agree": 3, "disagree": 0}, "on_each_pair's_order": {"agree": 3, "disagree": 0}, "mean_difference": 0.157, "mean_absolute_difference_as_percent_of_the_mean_size": 18.2, "mean_absolute_difference_in_changes_between_members_as_percent_of_their_mean_size": 32.8}, "ωB97M-V against r²SCAN+rVV10": {"on_each_member's_sign": {"agree": 3, "disagree": 0}, "on_each_pair's_order": {"agree": 2, "disagree": 1}, "mean_difference": -0.00667, "mean_absolute_difference_as_percent_of_the_mean_size": 16.3, "mean_absolute_difference_in_changes_between_members_as_percent_of_their_mean_size": 53.1}, "RPBE against r²SCAN+rVV10": {"on_each_member's_sign": {"agree": 3, "disagree": 0}, "on_each_pair's_order": {"agree": 1, "disagree": 1, "too_close_to_tell": 1}, "mean_difference": 1.29, "mean_absolute_difference_as_percent_of_the_mean_size": 150.0, "mean_absolute_difference_in_changes_between_members_as_percent_of_their_mean_size": 96.9}}}, {"quantity": "the adsorption energy, in eV", "methods_and_checks": ["Plane-wave PAW DFT on slabs in the DFT code, with no zero-point terms. A learned potential proposed the structures, r²SCAN+rVV10 converged them, and any other method is a single point on those. This sort of step hasn't been checked against measurements. Where 17 of our saddles' energies from the gas were set against experiments, mostly for small molecules on silicon and metals, r²SCAN+rVV10 was off by 0.38 eV on average (70% of their mean size), and too low in 16. On the same structures the error was 0.30 eV (55%) in rev-vdW-DF2, 0.28 eV (51%) in RPBE. RPBE has no dispersion term, so can put a state that dispersion binds, as it does a large adsorbed molecule, far too high. The methods' agreement is therefore also counted without it."], "members": [{"member": "hydroxylated monoclinic HfO₂(-111), with 2.3 terminal OH and 2.3 bridging OH per nm²", "note": "Its own record lists a doubt.", "r²SCAN+rVV10": -1.12, "HSE06-D3(BJ)": -1.11, "rev-vdW-DF2": -0.78, "RPBE": 0.55, "ωB97M-V": -1.11}, {"member": "hydroxylated α-Al₂O₃(0001), with 15.3 bridging OH per nm²", "r²SCAN+rVV10": -0.75, "HSE06-D3(BJ)": -0.85, "rev-vdW-DF2": -0.64, "RPBE": 0.35, "ωB97M-V": -0.81}, {"member": "β-Si₃N₄(0001) with 6.0 NH₂ and 6.0 NH per nm²", "r²SCAN+rVV10": -0.59, "HSE06-D3(BJ)": -0.62, "rev-vdW-DF2": -0.49, "RPBE": 0.3, "ωB97M-V": -0.61}], "agreement": {"margin": 0.03, "all methods but RPBE": {"on_each_member's_sign": {"agree": 3, "disagree": 0}, "on_each_pair's_order": {"agree": 3, "disagree": 0}}, "all methods": {"on_each_member's_sign": {"agree": 0, "disagree": 3}, "on_each_pair's_order": {"agree": 0, "disagree": 3}}, "HSE06-D3(BJ) against r²SCAN+rVV10": {"on_each_member's_sign": {"agree": 3, "disagree": 0}, "on_each_pair's_order": {"agree": 3, "disagree": 0}, "mean_difference": -0.04, "mean_absolute_difference_as_percent_of_the_mean_size": 5.7, "mean_absolute_difference_in_changes_between_members_as_percent_of_their_mean_size": 20.8}, "rev-vdW-DF2 against r²SCAN+rVV10": {"on_each_member's_sign": {"agree": 3, "disagree": 0}, "on_each_pair's_order": {"agree": 3, "disagree": 0}, "mean_difference": 0.183, "mean_absolute_difference_as_percent_of_the_mean_size": 22.4, "mean_absolute_difference_in_changes_between_members_as_percent_of_their_mean_size": 45.3}, "ωB97M-V against r²SCAN+rVV10": {"on_each_member's_sign": {"agree": 3, "disagree": 0}, "on_each_pair's_order": {"agree": 3, "disagree": 0}, "mean_difference": -0.0233, "mean_absolute_difference_as_percent_of_the_mean_size": 3.7, "mean_absolute_difference_in_changes_between_members_as_percent_of_their_mean_size": 13.2}, "RPBE against r²SCAN+rVV10": {"on_each_member's_sign": {"agree": 0, "disagree": 3}, "on_each_pair's_order": {"agree": 0, "disagree": 3}, "mean_difference": 1.22, "mean_absolute_difference_as_percent_of_the_mean_size": 148.8, "mean_absolute_difference_in_changes_between_members_as_percent_of_their_mean_size": 147.2}}}, {"quantity": "the reaction energy, in eV", "methods_and_checks": ["Plane-wave PAW DFT on slabs in the DFT code, with no zero-point terms. A learned potential proposed the structures, r²SCAN+rVV10 converged them, and any other method is a single point on those. This sort of step hasn't been checked against measurements. Where 17 of our saddles' energies from the gas were set against experiments, mostly for small molecules on silicon and metals, r²SCAN+rVV10 was off by 0.38 eV on average (70% of their mean size), and too low in 16. On the same structures the error was 0.30 eV (55%) in rev-vdW-DF2, 0.28 eV (51%) in RPBE. RPBE has no dispersion term, so can put a state that dispersion binds, as it does a large adsorbed molecule, far too high. The methods' agreement is therefore also counted without it."], "members": [{"member": "hydroxylated monoclinic HfO₂(-111), with 2.3 terminal OH and 2.3 bridging OH per nm²", "note": "Its own record lists a doubt.", "r²SCAN+rVV10": 0.14, "HSE06-D3(BJ)": 0.07, "rev-vdW-DF2": 0.43, "RPBE": 1.54, "ωB97M-V": -0.09}, {"member": "hydroxylated α-Al₂O₃(0001), with 15.3 bridging OH per nm²", "r²SCAN+rVV10": 0.49, "HSE06-D3(BJ)": 0.39, "rev-vdW-DF2": 0.62, "RPBE": 1.72, "ωB97M-V": 0.2}, {"member": "β-Si₃N₄(0001) with 6.0 NH₂ and 6.0 NH per nm²", "r²SCAN+rVV10": 0.44, "HSE06-D3(BJ)": 0.33, "rev-vdW-DF2": 0.56, "RPBE": 1.55, "ωB97M-V": 0.15}], "agreement": {"margin": 0.03, "all methods but RPBE": {"on_each_member's_sign": {"agree": 2, "disagree": 1}, "on_each_pair's_order": {"agree": 3, "disagree": 0}}, "all methods": {"on_each_member's_sign": {"agree": 2, "disagree": 1}, "on_each_pair's_order": {"agree": 2, "disagree": 0, "too_close_to_tell": 1}}, "HSE06-D3(BJ) against r²SCAN+rVV10": {"on_each_member's_sign": {"agree": 3, "disagree": 0}, "on_each_pair's_order": {"agree": 3, "disagree": 0}, "mean_difference": -0.0933, "mean_absolute_difference_as_percent_of_the_mean_size": 26.2, "mean_absolute_difference_in_changes_between_members_as_percent_of_their_mean_size": 11.4}, "rev-vdW-DF2 against r²SCAN+rVV10": {"on_each_member's_sign": {"agree": 3, "disagree": 0}, "on_each_pair's_order": {"agree": 3, "disagree": 0}, "mean_difference": 0.18, "mean_absolute_difference_as_percent_of_the_mean_size": 50.5, "mean_absolute_difference_in_changes_between_members_as_percent_of_their_mean_size": 48.6}, "ωB97M-V against r²SCAN+rVV10": {"on_each_member's_sign": {"agree": 2, "disagree": 1}, "on_each_pair's_order": {"agree": 3, "disagree": 0}, "mean_difference": -0.27, "mean_absolute_difference_as_percent_of_the_mean_size": 75.7, "mean_absolute_difference_in_changes_between_members_as_percent_of_their_mean_size": 17.1}, "RPBE against r²SCAN+rVV10": {"on_each_member's_sign": {"agree": 3, "disagree": 0}, "on_each_pair's_order": {"agree": 2, "disagree": 0, "too_close_to_tell": 1}, "mean_difference": 1.25, "mean_absolute_difference_as_percent_of_the_mean_size": 349.5, "mean_absolute_difference_in_changes_between_members_as_percent_of_their_mean_size": 82.9}}}]}